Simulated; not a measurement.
{"formula": "CaYIr6B4", "space_group": "Pmmm", "property": "electric field gradients and quadrupole couplings", "method": {"name": "r²SCAN", "program": "dft", "known_error": "These runs use the DFT code's usual PAW data, as the ground state did."}, "notes": ["The gradients are for atoms at rest. Vzz is the tensor's principal value of largest size. A coupling is the size of eQVzz/h, for the isotope's tabulated quadrupole moment Q (Stone, IAEA, INDC(NDS)-0833, 2021). A site's number counts its element's sites in the structure's order.", "Spin–orbit coupling is left out, which can move the gradients at and beside Ir. In our tests it moved some heavy elements' by next to nothing, and Bi's in Bi₂Se₃ by over half.", "The gradients are those of the magnetic state, whose order, uneven filling of the orbitals or slight distortion can give a site a gradient or an asymmetry that the structure's symmetry forbids. Where it makes a site's atoms differ, the largest is given. An NQR line leaves out the hyperfine field of that order, which would split it."], "caution": "Some of these results are doubtful; see the notes after them.", "values": {"sites": {"Ca": {"Vzz_1e21_V_per_m2": 4.43, "asymmetry": 0.1, "isotope": "43Ca", "quadrupole_coupling_size_MHz": 4.37, "highest_NQR_line_MHz": 0.935}, "Y": {"Vzz_1e21_V_per_m2": 10.5, "asymmetry": 0.11}, "Ir1": {"Vzz_1e21_V_per_m2": 6.4, "asymmetry": 0.47, "Vzz_axis": "along a", "isotope": "191Ir", "quadrupole_coupling_size_MHz": 126, "highest_NQR_line_MHz": 65.4}, "Ir2": {"Vzz_1e21_V_per_m2": -3.6, "asymmetry": 0.55, "Vzz_axis": "along c", "isotope": "191Ir", "quadrupole_coupling_size_MHz": 71.0, "highest_NQR_line_MHz": 37.2}, "Ir3": {"Vzz_1e21_V_per_m2": -4.46, "asymmetry": 0.78, "Vzz_axis": "at 43° to its shortest bond (to B)", "isotope": "191Ir", "quadrupole_coupling_size_MHz": 87.9, "highest_NQR_line_MHz": 48.3}, "B1": {"Vzz_1e21_V_per_m2": 0.13, "asymmetry": 0.69, "isotope": "11B", "quadrupole_coupling_size_MHz": 0.123, "highest_NQR_line_MHz": 0.066}, "B2": {"Vzz_1e21_V_per_m2": 0.17, "asymmetry": 0.48, "isotope": "11B", "quadrupole_coupling_size_MHz": 0.163, "highest_NQR_line_MHz": 0.084}}}, "structure": {"cell": {"a": 2.937, "b": 5.6, "c": 9.693}, "sites": [["Ca", "1a", 0, 0, 0], ["Y", "1g", 0, 0.5, 0.5], ["Ir", "1d", 0.5, 0, 0.5], ["Ir", "1f", 0.5, 0.5, 0], ["Ir", "4v", 0.5, 0.2527, 0.2532], ["B", "2q", 0, 0, 0.3316], ["B", "2r", 0, 0.5, 0.1653]], "relaxed_in": "r²SCAN", "starting_structure": "a calculated one, made by putting other elements into a structure from the Materials Project or the Crystallography Open Database and relaxing it with the learned potential PET-OMat"}, "ground_state": {"method": "r²SCAN", "program": "dft", "energy_above_hull_meV_per_atom": 19, "magnetic_order": "ferromagnetic", "kind_of_order_is_decided_in_this_method": false}, "notes_on_the_results": {"notes": ["At Ir2, a coarser mesh of k-points changes the gradient by 9%.", "At Ir3, a coarser mesh of k-points changes the gradient by 13%.", "By Löwdin's projections in the DFT code, Ir1's d orbitals hold 7.86 electrons, and dxy + dx²−y² − (dxz + dyz)/2 − dz² is +0.13, with z along the axis of Vzz; Ir2's d orbitals hold 7.88 electrons, and dxy + dx²−y² − (dxz + dyz)/2 − dz² is +0.31, with z along the axis of Vzz; Ir3's d orbitals hold 7.87 electrons, and dxy + dx²−y² − (dxz + dyz)/2 − dz² is +0.28, with z along the axis of Vzz. These counts move charge from anions to cations, so they compare only between sites with like neighbours, and to about 0.03 electron. A positive imbalance makes Vzz more positive, but uneven p orbitals, which aren't counted, often outweigh it.", "The gradient at Ir1, Ir2 and Ir3 is less sure than the known error says.", "At Ca, Y, B1 and B2, a coarser mesh of k-points may change the gradient by up to a quarter, or by 0.04 × 10²¹ V/m² where it is small.", "The remaining notes are on the crystal's structure and ground state.", "The magnetic order is undecided, since no order with opposed spins was tried. DFT often gives a metal weak moments that the real one lacks, so this one's may not be real."]}, "run_times": {"this_property": ["r²SCAN single point with electric field gradients (12 atoms, 1,190 k-points, spin-polarised): 1.7 min on 16 vCPUs (Intel Xeon).", "r²SCAN single point with electric field gradients on a coarser k-mesh as a check (12 atoms, 560 k-points, spin-polarised): 3.6 min on 4 vCPUs (Intel Xeon).", "r²SCAN single point (12 atoms, 560 k-points, spin-polarised): 24 s on 16 vCPUs (AMD EPYC).", "Together these used 49 vCPU-minutes."]}}